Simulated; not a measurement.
{"formula": "YMo2Ga2", "space_group": "I4/mmm", "property": "orbital make-up of the electronic states", "method": {"name": "r²SCAN, with Löwdin's projections of the states", "program": "our DFT code", "known_error": "In our tests on 61 crystals, our DFT code and VASP agreed within 0.05 eV on a centre and 1 point on a share nine times in ten, but another choice of orbitals often changes a share by 10 to 60% of itself, and typically moves a centre by 0.1 eV, or by 0.3 for an early metal's d and 0.7 for a metal's p."}, "notes": ["Our DFT code projects the states on free atoms' orbitals, made orthogonal by Löwdin's method, and our own script averages over energy, so counts and shares are approximate.", "A shell's centre is the mean energy of the middle 80% of its filled states, over all its element's atoms, and its marks are the means around their 10% and 90% points. Its count includes its share of the bonds, so a formally empty shell has one too.", "Energies are from the Fermi level, and states are counted down to −17 eV. A shell may have gaps between its marks, so its centre is a mean and needn't be a level. Weight in a distant band can pull a mark far out, and the centre too.", "Densities of states are of both spins, and are converged to about 5%, except beside narrow peaks and in dips. Those at the Fermi level are averaged over about 0.1 eV, so beside a steep edge they take in its tail.", "The rest of the states lies in shells that aren't named, such as most elements' outer s, or in no orbital, as between the atoms. Most metals' empty p shells aren't projected on, so their neighbours' counts and shares take in part of that weight.", "The d shell of Y is wide enough to take in part of the neighbours' states, so its weight in the filled states and at the Fermi level can be too high."], "values": {"filled_shells": {"Y 4d": {"electrons_per_atom": 2.1, "centre_eV": -2.47, "lower_mark_eV": -7.0, "upper_mark_eV": -0.8}, "Mo 4d": {"electrons_per_atom": 5.3, "centre_eV": -2.37, "lower_mark_eV": -4.6, "upper_mark_eV": -0.9}, "Ga 4s": {"electrons_per_atom": 1.0, "centre_eV": -7.31, "lower_mark_eV": -8.8, "upper_mark_eV": -4.2}, "Ga 4p": {"electrons_per_atom": 2.3, "centre_eV": -2.79, "lower_mark_eV": -5.8, "upper_mark_eV": -1.1}}, "states_at_the_fermi_level_per_eV_per_atom": 0.28, "mean_states_per_eV_per_atom_in_ranges_from_the_fermi_level": {"−1.5 to 0 eV": 0.61, "−0.3 to 0 eV": 0.26, "0 to 0.3 eV": 0.32, "0 to 1.5 eV": 0.75}, "shares_at_the_fermi_level_percent": {"Mo 4d": 57, "Y 4d": 24, "Ga 4p": 15, "Ga 4s": 1, "the rest": 4}, "states_at_the_fermi_level_per_eV_per_atom_of_its_element": {"Y 4d": 0.33, "Mo 4d": 0.4, "Ga 4s": 0.005, "Ga 4p": 0.11}}, "structure": {"cell": {"a": 3.874, "c": 12.084}, "sites": [["Y", "2a", 0, 0, 0], ["Mo", "4d", 0, 0.5, 0.25], ["Ga", "4e", 0, 0, 0.3982]], "relaxed_in": "r²SCAN", "starting_structure": "a calculated one from the Alexandria database"}, "ground_state": {"method": "r²SCAN", "program": "our DFT code", "energy_above_hull_meV_per_atom": 107, "magnetic_order": "none"}, "notes_on_the_results": {"notes": ["Within 1.5 eV of the Fermi level the density of states, per eV and atom and averaged over about 0.1 eV, is highest (1.24) at −1.30 eV. Within 1.5 eV of the Fermi level it is lowest (0.24) at −0.30 eV."]}, "run_times": {"this_property": ["Our DFT code, r²SCAN single point with density of states (5 atoms, 10×10×10 k-mesh, 18×18×18 k-mesh for the density of states): 14 s on 16 vCPUs (AMD EPYC)."]}}